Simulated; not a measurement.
{"property": "capture of carriers at a defect's level", "host": "wurtzite AlN", "formula": "AlN", "space_group": "P6_3mc", "defect": "Hf on a site of Al next to an interstitial N", "symbol": "Hf_Al–N_i", "level": "(-1/-2)", "method": "Every value is calculated by DFT, and not measured, in our plane-wave PAW DFT code. Each is under its method's name: the screened hybrid HSE06; DD-r²SCAN, which is r²SCAN with a share of 1/ε∞ = 0.236 of unscreened exact exchange; the middle-range hybrid HISS; or plain r²SCAN, whose gap is too narrow. The cell has 160 sites, on r²SCAN's lattice, with one mean-value k-point and smooth cutoffs centred on 480 eV (HSE06 and HISS) and 510 eV (DD-r²SCAN and r²SCAN). Each charge's start came from a search of many sites, shapes and spins in r²SCAN and HSE06, on an earlier build, or from further HSE06 relaxations that bettered it. HSE06 relaxed those starts. To find two states that a downhill path joins, one charge's structure is then given the other charge and relaxed. Each method relaxed both states at those spins, and followed each along the line through the minima, with closed shells kept unpolarised. Lower electronic states were searched for at both minima's structures, and not at the other points. The points take a looser SCF tolerance than the default, which moved a test's energy by under 0.2 meV. Where the carrier leaves its orbital on the defect, the difference of the two curves is extended as a straight line. Levels have Kumagai and Oba's correction (Phys. Rev. B 89, 195205), and count from that method's own band edges. The ions beyond the cell are added, as a second vibration that a point charge displaces, to the relaxation energies, Huang–Rhys factors, light, barriers and cross-sections. Cross-sections follow Alkauskas, Yan and Van de Walle (Phys. Rev. B 90, 075202), on each method's anharmonic curves. All take HSE06's electron–phonon coupling with the bands within 26 meV of the edge, uncorrected for the cell's charge, and a point charge's Sommerfeld factor at HSE06's harmonic mean mass. That analysis is by our own code. There is no spin–orbit coupling, dispersion term, vibrational entropy or narrowing of the gap by vibrations.", "lab_check": {"result": "This kind missed most of the marks that were set before it was compared with measurements. Only its levels passed. The figures are HSE06's, mostly for Si, Ge and GaN, and no gate oxide or silicon nitride was checked.", "levels": "Passed in HSE06 and DD-r²SCAN, and missed in the other two. 55 of 57 were found, and missed by 0.13 eV on average (10% of the gap), and by up to 0.67. DD-r²SCAN's missed by 0.13, HISS's by 0.18 and r²SCAN's by 0.28. Differences within a host missed by 0.14 eV, which is 90% of their mean size, though those over 0.2 eV had the right sign in 93% of pairs. The only three in oxides (Ga₂O₃ and ZnO) were all about 0.4 eV too shallow (34 to 71% of their depth). HSE06's gaps of GaN and AlN are 8% too narrow, and the other hybrids' 5 to 16% too wide. Oxides' gaps may be further off.", "relaxation_energies": "Missed. 20 were too large by 0.17 eV on average (53% of the measured mean), as an offset and not a factor, and the other hybrids' were larger still. In GaN about 0.07 eV of that comes from how the measured ones are defined. Changes within a host were good to 28%, and those over 0.1 eV had the right sign in 96% of pairs. Ten phonon energies were 37% too low, largely as they leave out the ions beyond the cell.", "light": "Missed. All 16 energies were too low, by 0.45 eV on average (17%; DD-r²SCAN's missed by 12% and HISS's by 11%) and by up to 1.3 in ZnO, though changes over 0.2 eV within a host all had the right sign. Ten widths in GaN were within 11% on average, but their order was unreliable.", "cross_sections": "Missed badly. 30 of 44 got a value. The 16 that release under three times their relaxation energy were off by a median factor of 10, and by up to 10⁵. The other 14 were off by a median factor of about 6,000, and by up to 10¹⁰ or more, nearly all too low, as were all 7 at attractive centres.", "barriers": "Missed. The cross-sections' own had a value for only 11, which missed by 0.02 eV on average, or as much as their size. Of the 16 classical barriers on the curves, 8 were under 0.1 eV, and the rest were 0.12 to 2.3 eV. So a high barrier or a small cross-section here doesn't show that the real capture is slow."}, "known_error": "A random sample, of 69 levels of 25 defects, was repeated in HSE06 in a cell about twice as large, at one k-point. In gaps over 2 eV the levels moved by 0.3% of the gap on average, the relaxation energies by 1.5% of their mean and the barriers by 5% of theirs. In narrower gaps those were 1.3%, 7% and 27%, the last mostly in a few cases. Cross-sections typically moved under twofold, but at worst by over 10⁵ (in Ge). By the later, fuller set of those repeats, about one in nine distances between the minima, and one in seven Huang–Rhys factors, moved by 10% or more. Searching 26 crossings in all coordinates changed their barriers by about 20% of their mean, and lowered 5 by over 0.1 eV. In a small cell, VASP's HSE06 repeated 172 sums of the two relaxation energies to 0.3% of their mean in the wider gaps, and to 0.5% in the narrower. In one more it ended in another electronic state, and was 55% higher. A barrier that rests on an extended curve is rough. Searching 61 defects again, with three times the random moves, found a lower state at 7 of their 183 stable charges (4%).", "definitions": "Q is the mass-weighted distance along the straight line from the higher charge's minimum (x = 0) to the lower's (x = 1). A charge's relaxation energy is its energy at the other's structure above its own minimum. Its phonon energy is from the cell's curvature along Q about that minimum, and its Huang–Rhys factor counts the phonons in its relaxation. A barrier on the curves is the least classical energy at which the two states meet, with the carrier at its band's edge. Tunnelling or a crossing off the line can make a real activation energy far lower, and a repulsive centre's field adds to it. Marcus's is (released − λ)²/4λ, for the mean relaxation energy λ, where the two are within twofold. A capture is inverted if it releases more than the final charge's relaxation energy. Light's energies are vertical ones, between the level and that band's edge. They're given where they lie in the gap and both charges keep the carrier on the defect, and don't show that it glows. A width is at half height, for a Gaussian. It takes one vibration along the line for all those in the cell, and so is narrower than they would give wherever soft and stiff ones both take part. A cross-section is for direct capture by many phonons alone, into one final structure, and is the coefficient over √(3kT/m), with the density-of-states mass. It leaves out capture through excited or hydrogen-like states, other vibrations, Auger capture and light, so a real one can be far larger. The carrier is taken to be in its band, though many oxides trap holes by themselves. A host's atom between the sites, with an empty site beside it, has sometimes just swung aside by about 1 Å, with its bonds whole. A small v is a vacancy.", "notes_with_values_in_HSE06_unless_they_name_another_method": ["Some of these results are doubtful; see the notes after them."], "band_gap_eV": {"HSE06": 5.59, "DD-r²SCAN": 6.65, "HISS": 6.62, "r²SCAN": 4.91}, "level_above_valence_band_eV": {"HSE06": 3.52, "DD-r²SCAN": 4.06, "HISS": 3.98, "r²SCAN": 3.04}, "distance_between_the_minima_u½Å": {"HSE06": 2.38, "DD-r²SCAN": 2.48, "HISS": 2.5, "r²SCAN": 2.38}, "longest_move_of_an_atom_Å": {"HSE06": 0.39, "DD-r²SCAN": 0.41, "HISS": 0.41, "r²SCAN": 0.39}, "part_of_each_relaxation_energy_from_ions_beyond_the_cell_eV": 0.2, "states": [{"charge": -1, "net_spin_μB": 1, "structure_in_HSE06": "One N lies between the sites, with 3 Al at 1.76 to 2.00 Å, 1 Hf at 2.04 Å and 1 N at 2.07 Å. One Hf lies on a 4-fold site of Al, with 5 N at 2.04 to 2.11 Å. One N lies between the sites, with 2 Al at 1.78 to 1.89 Å, 1 Hf at 2.04 Å and 1 N at 2.07 Å. A 4-fold site of N is empty, 1.00 Å from the N, 1.84 Å from the Hf and 1.20 Å from the N.", "relaxation_energy_eV": {"HSE06": 1.38, "DD-r²SCAN": 1.48, "HISS": 1.55, "r²SCAN": 1.29}, "phonon_energy_meV": {"HSE06": 45, "DD-r²SCAN": 45, "HISS": 46, "r²SCAN": 43}, "Huang_Rhys_factor": {"HSE06": 28.0, "DD-r²SCAN": 30.0, "HISS": 31.0, "r²SCAN": 27.0}}, {"charge": -2, "net_spin_μB": 0, "structure_in_HSE06": "One Hf lies on a 4-fold site of Al, with 5 N at 1.99 to 2.13 Å. One N lies between the sites, with 4 Al at 1.79 to 2.17 Å and 1 Hf at 2.09 Å. Those two atoms are 2.09 Å apart. Of the host's other atoms, these have drawn together: N–Al from 3.08 to 1.95 Å. Of the host's other atoms, these have drawn apart: Al–N from 1.90 to 3.17 Å.", "relaxation_energy_eV": {"HSE06": 1.74, "DD-r²SCAN": 1.87, "HISS": 1.93, "r²SCAN": 1.66}, "phonon_energy_meV": {"HSE06": 52, "DD-r²SCAN": 52, "HISS": 53, "r²SCAN": 51}, "Huang_Rhys_factor": {"HSE06": 31.0, "DD-r²SCAN": 34.0, "HISS": 35.0, "r²SCAN": 30.0}}], "electron_capture": {"reaction": "Hf_Al–N_i(-1) + e⁻ → Hf_Al–N_i(-2)", "centre": "repulsive", "energy_released_eV": {"HSE06": 2.08, "DD-r²SCAN": 2.58, "HISS": 2.64, "r²SCAN": 1.87}, "barrier_on_the_curves_eV": {"HSE06": 0.02, "DD-r²SCAN": 0.07, "HISS": 0.07, "r²SCAN": 0.01}, "Marcus's_barrier_eV": {"HSE06": 0.04, "DD-r²SCAN": 0.12, "HISS": 0.12, "r²SCAN": 0.03}, "emitted_light_eV": {"HSE06": 0.33, "DD-r²SCAN": 0.72, "HISS": 0.71, "r²SCAN": 0.2}, "absorbed_light_that_frees_the_carrier_eV": {"HSE06": 3.46, "DD-r²SCAN": 4.07, "HISS": 4.19, "r²SCAN": 3.16}, "direct_multiphonon_cross_section_at_300_K_cm²": {"HSE06": 2.5e-17, "DD-r²SCAN": 6.9e-18, "HISS": 7.5e-18, "r²SCAN": 3.1e-17}, "its_range_among_the_hybrids_in_decades": 0.6, "in_HSE06": {"coupling_eV_per_u½Å": 0.03, "coupling_taken_at": "Hf_Al–N_i(-2)", "Sommerfeld_factor_at_300_K": 0.0077, "coefficient_at_300_K_cm³_per_s": 5.2e-10, "cross_section_cm²": {"150 K": 5.7e-18, "450 K": 4.6e-17}, "its_activation_energy_near_300_K_eV": 0.05}}, "hole_capture": {"reaction": "Hf_Al–N_i(-2) + h⁺ → Hf_Al–N_i(-1)", "centre": "attractive", "energy_released_eV": {"HSE06": 3.52, "DD-r²SCAN": 4.06, "HISS": 3.98, "r²SCAN": 3.04}, "barrier_rests_on_an_extended_curve_in": "HSE06, HISS and r²SCAN", "barrier_on_the_curves_eV": {"DD-r²SCAN": "not found, as too few points count"}, "Marcus's_barrier_eV": {"HSE06": 0.61, "DD-r²SCAN": 0.85, "HISS": 0.72, "r²SCAN": 0.41}, "emitted_light_eV": {"HSE06": 2.13, "DD-r²SCAN": 2.58, "HISS": 2.43, "r²SCAN": 1.75}, "its_width_at_0_K_eV": {"HSE06": 0.57, "DD-r²SCAN": 0.59, "HISS": 0.6, "r²SCAN": 0.54}, "absorbed_light_that_frees_the_carrier_eV": {"HSE06": 5.26, "DD-r²SCAN": 5.93, "HISS": 5.91, "r²SCAN": 4.7}, "doubts_on_the_cross_section": "With the coupling at Hf_Al–N_i(-2) instead, HSE06 gives 1.3e-23 cm². An attractive centre often captures much faster through its hydrogen-like states.", "direct_multiphonon_cross_section_at_300_K_cm²": {"HSE06": 1.8e-22, "HISS": 6.9e-24, "r²SCAN": 3e-19}, "its_range_among_the_hybrids_in_decades": 1.4, "in_HSE06": {"coupling_eV_per_u½Å": 0.062, "coupling_taken_at": "Hf_Al–N_i(-1)", "Sommerfeld_factor_at_300_K": 32.0, "coefficient_at_300_K_cm³_per_s": 1.7e-15, "cross_section_cm²": {"150 K": 1.4e-22, "450 K": 5.4e-22}, "its_activation_energy_near_300_K_eV": 0.04}}, "agreement_between_methods": {"the_level_lies": {"in the gap's upper half": "HSE06, DD-r²SCAN, HISS and r²SCAN"}, "the_lower_barrier_on_the_curves_is": {"the electron's": "HSE06, HISS and r²SCAN"}, "the_electron's_capture_is": {"inverted": "HSE06, DD-r²SCAN, HISS and r²SCAN"}, "the_hole's_capture_is": {"inverted": "HSE06, DD-r²SCAN, HISS and r²SCAN"}, "range_of_λ_among_the_hybrids_as_percent_of_its_mean": 11}, "atoms_in_HSE06": {"orbital_that_takes_the_carrier": "By Löwdin's projections at x = 0.5 and one k-point, which can make like atoms differ, it has 36% on N1 (mostly p), 34% on N2 (mostly p) and 7% on N6 (mostly p), and 1% on the half of the atoms that is furthest from the defect.", "bonds_and_near_distances_that_change_most_Å_from_-1_to_-2": ["Al6–N2 2.667 → 2.174", "Al5–N2 2.407 → 2.011", "N1–N2 2.07 → 2.42", "Al6–N9 1.907 → 2.014", "Al3–N2 1.891 → 1.993", "Al5–N8 1.956 → 2.054", "Al3–N7 1.968 → 2.036"], "columns": "atom | place at x = 0, in Å from the defect's middle | move to x = 1, in Å | moments at x = 0 and 1, in μB | Bader charges likewise", "nearest_atoms": ["N1 | -0.41 -0.70 0.74 | -0.01 0.02 -0.01 | 0.36 0.00 | -1.93 -2.24", "Hf1 | 1.18 0.51 0.34 | -0.06 -0.01 -0.03 | 0.02 0.00 | 2.38 2.37", "N2 | -0.45 0.59 -0.88 | 0.05 0.34 -0.18 | 0.36 0.00 | -1.86 -2.29", "Al1 | -0.33 -2.45 0.56 | 0.00 0.03 0.04 | 0.01 0.00 | 2.48 2.48", "Al2 | -0.35 -0.29 -2.41 | 0.00 0.04 0.01 | 0.03 0.00 | 2.48 2.47", "Al3 | -1.84 0.54 0.40 | 0.08 0.02 -0.06 | 0.02 0.00 | 2.50 2.50", "Al4 | -0.37 -0.45 2.73 | 0.00 -0.03 -0.05 | 0.02 0.00 | 2.50 2.50", "N3 | 2.89 -0.48 -0.29 | -0.01 0.01 0.00 | 0.00 0.00 | -2.32 -2.33", "N4 | 1.27 2.52 -0.21 | 0.03 0.03 0.08 | 0.01 0.00 | -2.31 -2.31", "N5 | 1.28 0.55 2.45 | 0.01 0.01 -0.01 | 0.01 0.00 | -2.31 -2.33", "Al5 | -1.83 2.20 -2.01 | 0.10 -0.06 0.06 | 0.02 0.00 | 2.49 2.50", "N6 | -0.32 -2.40 2.48 | 0.00 -0.04 0.03 | 0.06 0.00 | -2.44 -2.48", "N7 | -1.96 0.57 2.37 | 0.01 0.00 0.00 | 0.00 0.00 | -2.47 -2.46", "Al6 | 1.20 2.29 -2.11 | -0.12 -0.08 0.08 | 0.01 0.00 | 2.48 2.49", "N8 | -3.40 3.17 -2.66 | 0.02 -0.02 0.02 | 0.00 0.00 | -2.48 -2.47", "N9 | 2.78 3.19 -2.69 | -0.04 -0.03 0.03 | 0.00 0.00 | -2.48 -2.47"]}, "curves_in_HSE06": {"columns": "x | Q in u½Å | the cell's energy in eV above its own minimum, of Hf_Al–N_i(-1) | of Hf_Al–N_i(-2). Brackets mark a point that the curve leaves out, as one charge's electrons are changing their state there or before it, and a dash one that wasn't obtained.", "points": ["-1.36 | -3.25 | (1.686) | –", "-0.96 | -2.29 | 1.373 | (4.775)", "-0.64 | -1.53 | 0.614 | (3.872)", "-0.33 | -0.79 | 0.157 | 2.662", "0.00 | 0.00 | 0.000 | 1.543", "0.25 | 0.60 | 0.081 | 0.890", "0.50 | 1.19 | 0.313 | 0.410", "0.75 | 1.79 | 0.682 | 0.107", "1.00 | 2.38 | 1.183 | 0.000", "1.29 | 3.08 | 1.932 | 0.168", "1.54 | 3.67 | (2.605) | 0.636", "1.77 | 4.22 | – | 1.444", "1.99 | 4.74 | – | 2.652"]}, "host_crystal": {"primitive_cell_Å": ["3.1071 0.0000 0.0000", "-1.5536 2.6908 0.0000", "0.0000 0.0000 4.9789"], "supercell_matrix": [[-4, 0, 0], [1, -2, 2], [2, 5, 0]], "nearest_image_Å": 12.4, "means_over_directions_in_r²SCAN": {"optical_permittivity": 4.24, "static_permittivity": 8.23, "mean_longitudinal_optical_phonon_meV": 113}, "masses_of_one_band_and_valley_in_HSE06": {"electron": {"density_of_states": 0.3, "harmonic_mean": 0.3}, "hole": {"density_of_states": 1.6, "harmonic_mean": 0.64}}}, "notes_on_the_results": {"notes_with_values_in_HSE06_unless_they_name_another_method": ["Hf_Al–N_i(-1) is never the lowest charge (a negative U), by at least 0.96 eV: 0 and -2 are equal at 4.34 eV from the valence band's edge.", "This Hf_Al–N_i(-2) lies 0.13 eV above the lowest that was found at that charge, and so is metastable. The level between the two charges' lowest states is at 3.39 eV from the valence band's edge."]}, "run_times": ["HSE06 relaxation and search for lower electronic states in our DFT code, 4 runs (161 atoms): 17 to 46 s each on one H100.", "HSE06 in our DFT code: both charges' relaxations, the points of both curves, and the searches for lower electronic states (161 atoms): 113 s on one H100.", "HSE06 relaxation of the perfect supercell, and band edges in the primitive cell, in our DFT code (160 atoms): 16 s on one H200.", "HSE06 electron–phonon couplings with the band edges in our DFT code (161 atoms): 80 s on one H100.", "DD-r²SCAN in our DFT code: both charges' relaxations, the points of both curves, and the searches for lower electronic states (161 atoms): 153 s on one H100.", "DD-r²SCAN relaxation of the perfect supercell, and band edges in the primitive cell, in our DFT code (160 atoms): 17 s on one H200.", "HISS in our DFT code: both charges' relaxations, the points of both curves, and the searches for lower electronic states (161 atoms): 185 s on one H100.", "HISS relaxation of the perfect supercell, and band edges in the primitive cell, in our DFT code (160 atoms): 34 s on one H200.", "r²SCAN in our DFT code: both charges' relaxations, the points of both curves, and the searches for lower electronic states (161 atoms): 506 s on 32 vCPUs (AMD EPYC 9755).", "r²SCAN relaxation of the perfect supercell, and band edges in the primitive cell, in our DFT code (160 atoms): 12 s on one H200."]}